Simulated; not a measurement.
{"formula": "WO3", "space_group": "P2_1/c", "property": "relaxed structure and ground state", "method": {"name": "revPBE+D3", "program": "dft", "in_general": "The crystal is relaxed with density functional theory in a plane-wave PAW code, using revPBE+D3, with spin. That is revPBE, a GGA functional, with the D3(BJ) correction for dispersion forces. DFT starts from a learned potential's guess (PET-MAD or PET-OMat) where that lies near the starting structure, and from the starting structure too where the guess goes far. A few collinear magnetic orders are tried wherever a moment survives, and the relaxation keeps the starting symmetry unless such an order lowers it. All this is at 0 K, for perfectly ordered crystals, without zero-point energy, spin–orbit coupling or a Hubbard U."}, "caution": "Some of these results are doubtful; see the notes after them.", "values": {"volume_Å3_per_atom": 13.73, "density_g_per_cm3": 7.01, "formation_energy_eV_per_atom": -2.043, "band_gap_eV": 1.62, "least_direct_gap_eV": 1.62, "magnetic_order": "none"}, "structure": {"cell": {"a": 7.356, "b": 7.51, "c": 10.732, "beta": 132.19}, "sites": [["W", "4e", 0.0367, 0.0292, 0.2867], ["W", "4e", 0.4607, 0.521, 0.711], ["O", "4e", 0.0166, 0.2406, 0.7269], ["O", "4e", 0.212, 0.0215, 0.9981], ["O", "4e", 0.2169, 0.0486, 0.5036], ["O", "4e", 0.2807, 0.5355, 0.2807], ["O", "4e", 0.2832, 0.534, 0.7842], ["O", "4e", 0.491, 0.7407, 0.2103]], "relaxed_in": "revPBE+D3", "starting_structure": "a measured one from the Crystallography Open Database", "before_relaxation": {"space_group": "P2_1/c", "cell": {"a": 7.306, "b": 7.54, "c": 10.527, "beta": 133.06}, "sites": [["W", "4e", 0.0269, 0.0353, 0.2807], ["W", "4e", 0.4606, 0.5269, 0.7141], ["O", "4e", 0.0219, 0.2432, 0.7318], ["O", "4e", 0.2088, 0.016, 0.9944], ["O", "4e", 0.2219, 0.0383, 0.5046], ["O", "4e", 0.2813, 0.5364, 0.2839], ["O", "4e", 0.2919, 0.535, 0.7894], ["O", "4e", 0.4992, 0.7395, 0.2152]]}}, "measured": ["Measured at an unlisted temperature: a = 7.306 Å, b = 7.540 Å, c = 10.527 Å and β = 133.06° (Loopstra and Rietveld, Acta Crystallographica B 25, 1420, 1969; COD 2106382). The relaxed volume is 3.7% larger. In the measured cell, the relaxed fractional coordinates put every atom within 0.09 Å of its measured place."], "notes_on_the_results": {"notes": ["Relaxed WO₃: space group P2_1/c, 32 atoms in the primitive cell, 13.73 Å³ per atom, 7.01 g/cm³", "Neighbours: W1 has 6 O (5 at 1.75 to 2.05 and 1 at 2.31 Å) [WO₆ octahedron, uneven bonds, angles 78 to 102°]. W2 has 6 O at 1.75 to 2.30 Å [WO₆ octahedron, uneven bonds, angles 79 to 101°]. O1 and O6 have 2 W (1 at 1.80 to 1.82 and 1 at 2.05 to 2.07 Å) (158 to 159° apart). O2 and O3 have 2 W (1 at 1.75 and 1 at 2.30 to 2.31 Å) (155 to 161° apart). O4 and O5 have 2 W at 1.89 to 1.93 Å (156 to 160° apart). The shortest W–W distance is 3.73 Å.", "The strongest bonds, judged by their lengths, form a three-dimensional network, which would be layers without the W–O bonds of 2.30 Å or more.", "DFT ends in this structure both from the starting structure and from a learned potential's guess.", "Formation energy: −2.043 eV per atom, from bcc W (space group Im-3m) and O₂ molecules.", "D3's coefficients for W aren't steady in this crystal. As its lengths go from 85% to 102%, their change moves D3's energy by 95 meV per atom, by the program s-dftd3. In our tests of HSE06+D3, crystals in which it moved by over 8 meV per atom typically came out 2% larger in volume than in r²SCAN+rVV10, and others 3% smaller. So this cell and its energy may be false.", "Magnetism: no moments survive from a start with parallel spins.", "Band gap (revPBE+D3): 1.62 eV, direct, at Γ."], "on_the_method": {"caveats": ["D3's coefficients for W aren't steady in this crystal. As its lengths go from 85% to 102%, their change moves D3's energy by 95 meV per atom, by the program s-dftd3. In our tests of HSE06+D3, crystals in which it moved by over 8 meV per atom typically came out 2% larger in volume than in r²SCAN+rVV10, and others 3% smaller. So this cell and its energy may be false.", "D3's coefficients change steeply with this crystal's size, which may have given it a false cell, energy, modulus or magnetic order."]}}, "run_times": {"this_calculation": ["The learned potential PET-MAD, first guess at the structure, which DFT may not use (32 atoms): 19 s on 4 vCPUs (Intel Xeon).", "revPBE+D3 single point, 2 runs (32 atoms, spin-polarised): 32 s (3×3×3 k-mesh) and 33 s (24 k-points) on 4 vCPUs (Intel Xeon).", "revPBE+D3 single point (32 atoms, 90 k-points): 9 s on 16 vCPUs (AMD EPYC).", "revPBE+D3 relaxation, 2 runs (32 atoms, 3×3×3 k-mesh): 22 s (6 steps) and 41 s (17 steps) on 16 vCPUs (Intel Xeon).", "revPBE+D3 single point with band energies (32 atoms, 3×3×3 k-mesh, bands at 46 k-points): 18 s on 16 vCPUs (Intel Xeon).", "revPBE+D3 single point with band energies (32 atoms, 3×3×3 k-mesh, bands at 7 k-points): 15 s on 4 vCPUs (Intel Xeon).", "s-dftd3, D3 dispersion energies at several volumes (32 atoms): 2 s on 4 vCPUs (AMD EPYC).", "Together these used 31 vCPU-minutes."]}}